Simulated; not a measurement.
{"series": "recombinative desorption, as the face changes (reaction: Cl* + H* → HCl(g); crystal: Si; cover of the other sites: Cl; site's atoms: Ge and Ge)", "what_changes": "the face", "about": "These values are gathered from the members' own records, and the series may have further members that aren't given here. A pair of members is compared in the methods that have both. The methods disagree on it if two put it in opposite orders, each by more than any stated margin, and it's otherwise too close to tell if one is within that margin. Signs are counted likewise. A percentage is null where the mean size is within the margin. Agreement between methods doesn't show that they're right.", "quantities": [{"quantity": "the barrier from the lowest earlier minimum on the surface to the saddle, in eV", "methods_and_checks": ["Plane-wave PAW DFT on slabs in the DFT code, with no zero-point terms. A learned potential proposed the structures, r²SCAN+rVV10 converged them, and any other method is a single point on those. This sort of step missed our check against measurements. Against 6 measured barriers to the desorption of H₂ from Si, Ge and diamond, and of HCl and HBr from Ge, with zero-point terms added and the lowest of our mechanisms for each, r²SCAN+rVV10 was off by 0.33 eV on average (15% of their mean size), and too high in 4. On the same structures the error was 0.34 eV (15%) in HSE06-D3(BJ), 0.43 eV (19%) in rev-vdW-DF2, 0.49 eV (21%) in RPBE. Of 8 differences over 0.3 eV between those cases, r²SCAN+rVV10 had the right sign in 8, and was off by 0.63 eV (39%) on average. Most of the references rest on desorption peaks with an assumed prefactor, and are uncertain by about 15%. The largest misses, on diamond, are each for one mechanism. RPBE has no dispersion term, so can put a state that dispersion binds, as it does a large adsorbed molecule, far too high. The methods' agreement is therefore also counted without it. A value “on a cluster” is a hybrid's on the slab, corrected to the named method on a cluster that is cut from it, and so isn't independent of that hybrid's."], "members": [{"member": "(001)-2×1 with rebonded SB steps, at two neighbouring rebonded atoms at a step's foot (Ge–Cl and Ge–H)", "note": "Its own record lists a doubt. Its saddle is very loose, or another motion's.", "r²SCAN+rVV10": 1.93, "CCSD(T) on a cluster": 1.97, "HSE06-D3(BJ)": 1.88, "rev-vdW-DF2": 1.59, "RPBE": 1.61, "ωB97M-V on a cluster": 1.95}, {"member": "(001)-2×1, at the two atoms of one dimer (Ge–Cl and Ge–H)", "r²SCAN+rVV10": 1.73, "CCSD(T) on a cluster": 1.89, "HSE06-D3(BJ)": 1.71, "rev-vdW-DF2": 1.47, "RPBE": 1.48, "ωB97M-V": 1.92}], "agreement": {"margin": 0.03, "all methods but CCSD(T) on a cluster and RPBE and ωB97M-V on a cluster": {"on_each_member's_sign": {"agree": 2, "disagree": 0}, "on_each_pair's_order": {"agree": 1, "disagree": 0}}, "all methods": {"on_each_member's_sign": {"agree": 2, "disagree": 0}, "on_each_pair's_order": {"agree": 1, "disagree": 0}}, "HSE06-D3(BJ) against r²SCAN+rVV10": {"on_each_member's_sign": {"agree": 2, "disagree": 0}, "on_each_pair's_order": {"agree": 1, "disagree": 0}, "mean_difference": -0.035, "mean_absolute_difference_as_percent_of_the_mean_size": 1.9, "mean_absolute_difference_in_changes_between_members_as_percent_of_their_mean_size": 15.0}, "rev-vdW-DF2 against r²SCAN+rVV10": {"on_each_member's_sign": {"agree": 2, "disagree": 0}, "on_each_pair's_order": {"agree": 1, "disagree": 0}, "mean_difference": -0.3, "mean_absolute_difference_as_percent_of_the_mean_size": 16.4, "mean_absolute_difference_in_changes_between_members_as_percent_of_their_mean_size": 40.0}, "CCSD(T) on a cluster against r²SCAN+rVV10": {"on_each_member's_sign": {"agree": 2, "disagree": 0}, "on_each_pair's_order": {"agree": 1, "disagree": 0}, "mean_difference": 0.1, "mean_absolute_difference_as_percent_of_the_mean_size": 5.5, "mean_absolute_difference_in_changes_between_members_as_percent_of_their_mean_size": 60.0}, "RPBE against r²SCAN+rVV10": {"on_each_member's_sign": {"agree": 2, "disagree": 0}, "on_each_pair's_order": {"agree": 1, "disagree": 0}, "mean_difference": -0.285, "mean_absolute_difference_as_percent_of_the_mean_size": 15.6, "mean_absolute_difference_in_changes_between_members_as_percent_of_their_mean_size": 35.0}}}, {"quantity": "the largest rise on the whole way from the reactants to the products, any desorption included, in eV", "methods_and_checks": ["Plane-wave PAW DFT on slabs in the DFT code, with no zero-point terms. A learned potential proposed the structures, r²SCAN+rVV10 converged them, and any other method is a single point on those. This sort of step missed our check against measurements. Against 6 measured barriers to the desorption of H₂ from Si, Ge and diamond, and of HCl and HBr from Ge, with zero-point terms added and the lowest of our mechanisms for each, r²SCAN+rVV10 was off by 0.33 eV on average (15% of their mean size), and too high in 4. On the same structures the error was 0.34 eV (15%) in HSE06-D3(BJ), 0.43 eV (19%) in rev-vdW-DF2, 0.49 eV (21%) in RPBE. Of 8 differences over 0.3 eV between those cases, r²SCAN+rVV10 had the right sign in 8, and was off by 0.63 eV (39%) on average. Most of the references rest on desorption peaks with an assumed prefactor, and are uncertain by about 15%. The largest misses, on diamond, are each for one mechanism. RPBE has no dispersion term, so can put a state that dispersion binds, as it does a large adsorbed molecule, far too high. The methods' agreement is therefore also counted without it. A value “on a cluster” is a hybrid's on the slab, corrected to the named method on a cluster that is cut from it, and so isn't independent of that hybrid's."], "members": [{"member": "(001)-2×1 with rebonded SB steps, at two neighbouring rebonded atoms at a step's foot (Ge–Cl and Ge–H)", "note": "Its own record lists a doubt.", "r²SCAN+rVV10": 2.31, "HSE06-D3(BJ)": 2.32, "rev-vdW-DF2": 2.14, "RPBE": 1.79}, {"member": "(001)-2×1, at the two atoms of one dimer (Ge–Cl and Ge–H)", "r²SCAN+rVV10": 2.11, "CCSD(T) on a cluster": 2.09, "HSE06-D3(BJ)": 2.07, "rev-vdW-DF2": 1.75, "RPBE": 1.48, "ωB97M-V": 2.17}], "agreement": {"margin": 0.03, "all methods but RPBE and CCSD(T) on a cluster": {"on_each_member's_sign": {"agree": 2, "disagree": 0}, "on_each_pair's_order": {"agree": 1, "disagree": 0}}, "all methods": {"on_each_member's_sign": {"agree": 2, "disagree": 0}, "on_each_pair's_order": {"agree": 1, "disagree": 0}}, "HSE06-D3(BJ) against r²SCAN+rVV10": {"on_each_member's_sign": {"agree": 2, "disagree": 0}, "on_each_pair's_order": {"agree": 1, "disagree": 0}, "mean_difference": -0.015, "mean_absolute_difference_as_percent_of_the_mean_size": 1.1, "mean_absolute_difference_in_changes_between_members_as_percent_of_their_mean_size": 25.0}, "rev-vdW-DF2 against r²SCAN+rVV10": {"on_each_member's_sign": {"agree": 2, "disagree": 0}, "on_each_pair's_order": {"agree": 1, "disagree": 0}, "mean_difference": -0.265, "mean_absolute_difference_as_percent_of_the_mean_size": 12.0, "mean_absolute_difference_in_changes_between_members_as_percent_of_their_mean_size": 95.0}, "RPBE against r²SCAN+rVV10": {"on_each_member's_sign": {"agree": 2, "disagree": 0}, "on_each_pair's_order": {"agree": 1, "disagree": 0}, "mean_difference": -0.575, "mean_absolute_difference_as_percent_of_the_mean_size": 26.0, "mean_absolute_difference_in_changes_between_members_as_percent_of_their_mean_size": 55.0}}}, {"quantity": "the reaction energy, in eV", "methods_and_checks": ["Plane-wave PAW DFT on slabs in the DFT code, with no zero-point terms. A learned potential proposed the structures, r²SCAN+rVV10 converged them, and any other method is a single point on those. This sort of step missed our check against measurements. Against 6 measured barriers to the desorption of H₂ from Si, Ge and diamond, and of HCl and HBr from Ge, with zero-point terms added and the lowest of our mechanisms for each, r²SCAN+rVV10 was off by 0.33 eV on average (15% of their mean size), and too high in 4. On the same structures the error was 0.34 eV (15%) in HSE06-D3(BJ), 0.43 eV (19%) in rev-vdW-DF2, 0.49 eV (21%) in RPBE. Of 8 differences over 0.3 eV between those cases, r²SCAN+rVV10 had the right sign in 8, and was off by 0.63 eV (39%) on average. Most of the references rest on desorption peaks with an assumed prefactor, and are uncertain by about 15%. The largest misses, on diamond, are each for one mechanism. RPBE has no dispersion term, so can put a state that dispersion binds, as it does a large adsorbed molecule, far too high. The methods' agreement is therefore also counted without it. A value “on a cluster” is a hybrid's on the slab, corrected to the named method on a cluster that is cut from it, and so isn't independent of that hybrid's."], "members": [{"member": "(001)-2×1 with rebonded SB steps, at two neighbouring rebonded atoms at a step's foot (Ge–Cl and Ge–H)", "note": "Its own record lists a doubt.", "r²SCAN+rVV10": 2.31, "HSE06-D3(BJ)": 2.32, "rev-vdW-DF2": 2.14, "RPBE": 1.79}, {"member": "(001)-2×1, at the two atoms of one dimer (Ge–Cl and Ge–H)", "r²SCAN+rVV10": 2.11, "CCSD(T) on a cluster": 2.09, "HSE06-D3(BJ)": 2.07, "rev-vdW-DF2": 1.75, "RPBE": 1.35, "ωB97M-V": 2.17}], "agreement": {"margin": 0.03, "all methods but RPBE and CCSD(T) on a cluster": {"on_each_member's_sign": {"agree": 2, "disagree": 0}, "on_each_pair's_order": {"agree": 1, "disagree": 0}}, "all methods": {"on_each_member's_sign": {"agree": 2, "disagree": 0}, "on_each_pair's_order": {"agree": 1, "disagree": 0}}, "HSE06-D3(BJ) against r²SCAN+rVV10": {"on_each_member's_sign": {"agree": 2, "disagree": 0}, "on_each_pair's_order": {"agree": 1, "disagree": 0}, "mean_difference": -0.015, "mean_absolute_difference_as_percent_of_the_mean_size": 1.1, "mean_absolute_difference_in_changes_between_members_as_percent_of_their_mean_size": 25.0}, "rev-vdW-DF2 against r²SCAN+rVV10": {"on_each_member's_sign": {"agree": 2, "disagree": 0}, "on_each_pair's_order": {"agree": 1, "disagree": 0}, "mean_difference": -0.265, "mean_absolute_difference_as_percent_of_the_mean_size": 12.0, "mean_absolute_difference_in_changes_between_members_as_percent_of_their_mean_size": 95.0}, "RPBE against r²SCAN+rVV10": {"on_each_member's_sign": {"agree": 2, "disagree": 0}, "on_each_pair's_order": {"agree": 1, "disagree": 0}, "mean_difference": -0.64, "mean_absolute_difference_as_percent_of_the_mean_size": 29.0, "mean_absolute_difference_in_changes_between_members_as_percent_of_their_mean_size": 120.0}}}]}